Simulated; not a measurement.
{"title": "HBr splitting its H–Br bond, from starts over Sr and O, on hydroxylated tetragonal SrTiO₃(001), SrO-ended, with 3.3 OH that bridge two Sr and 3.3 lattice OH per nm²", "sort": "an etchant's dissociation", "process": "chemical etching, by neutral molecules or atoms in a vacuum, with no ions, light or solvent", "equation": "the surface + HBr(g) → Br (on 2 Sr) + H (on 1 O)", "notation": "A star marks an atom that is bound to the rest of the solid, a dot a dangling bond, and (g) one molecule or atom in the gas.", "surface": "hydroxylated tetragonal SrTiO₃(001), SrO-ended, with 3.3 OH that bridge two Sr and 3.3 lattice OH per nm².", "molecules": ["HBr, hydrogen bromide"], "series": [{"series": "A molecule parts over two of the surface's atoms (the proton's relay: none; the surface: hydroxylated tetragonal SrTiO₃(001), SrO-ended, with 3.3 OH that bridge two Sr and 3.3 lattice OH per nm²; the atoms to which its halves are drawn: Sr and O)", "what_changes": "the etchant", "here": "HBr"}, {"series": "A molecule parts over two of the surface's atoms (the etchant: HBr; the proton's relay: none; the atoms to which its halves are drawn: a cation and O)", "what_changes": "the surface and its site", "here": "hydroxylated tetragonal SrTiO₃(001), SrO-ended, with 3.3 OH that bridge two Sr and 3.3 lattice OH per nm²; Sr and O"}], "method": {"slab": "The slab was cut from the bulk crystal, with 5 planes, of which the lowest 2 are held. Water was split on it, at places that were sought with the learned potential PET-MAD and ranked in r²SCAN+rVV10. Its back has the same ending, which is held too. For this record DFT relaxed all but the 52 held atoms of the slab's 120 (Sr₂₄Ti₁₆H₁₆O₆₄), in a periodic cell of 11.00 by 11.00 Å at 90° (1.21 nm²) that is 27.5 Å high.", "dft": "Plane-wave PAW DFT, with a cutoff of 540 eV (around which the plane waves fade out), a 2×2 mesh of k-points shifted from Γ by 0.5 and 0.5 of a step, Gaussian smearing of 0.01 eV and a dipole correction. Each gas is one molecule in a box, at the same cutoff. Structures were converged on r²SCAN+rVV10's own forces, to 0.03 eV/Å unless a doubt says otherwise, by our optimiser, in which a learned potential only chooses the next point. Each energy is then a single point with a search for lower electronic states, magnetic ones included. The values in HSE06-D3(BJ), rev-vdW-DF2, RPBE and ωB97M-V are such single points on r²SCAN+rVV10's structures, and not those methods' own minima or saddles. RPBE has no dispersion term, so can put a state that dispersion binds, as it does a large adsorbed molecule, far too high.", "search": "Paths were searched with the potential PET-MAD (PET-MAD-S 1.6, learned from r²SCAN without spin), with D3(BJ) added. From 2 choices of reacting atoms it relaxed 128 poses with the bonds half made, tried to climb from 5 of them to saddles, and drove the bonds from 16 other starts, and found 16 paths, repeats included. One of the lowest paths was then tried in DFT. A lower path, or another reaction altogether, may exist. Any barrier between the gas and the path's start wasn't searched for in DFT. Beside those counts, a second search from 24 new starts, with another learned potential, offered DFT no further path.", "zero_point_terms": "They are harmonic, from the vibrations of 11 atoms at and around the reacting bonds, with all the others held."}, "known_errors": ["This sort of step hasn't been checked against measurements. Where 17 saddles from the same search were set against experiments, mostly for small molecules on silicon and metals, r²SCAN+rVV10's energy from the gas was off by 0.38 eV on average (70% of their mean size), and too low in 16.", "In a random 44 steps with a whole barrier, a harder search from another seed moved that by a mean 0.04 eV (3%), and lowered no highest saddle by over 0.05 eV, but in two it found only a barrier 0.3 or 0.5 eV (5 or 48%) higher. Of eight with a partial or stray path, it lowered one by 1.05 eV (75% of those barriers' mean). Of 11 with no barrier, it gave a saddle in one. ", "Energies are electronic ones, extrapolated to no smearing, with no zero-point, thermal or entropy terms and no spin–orbit coupling. They hold for this slab and coverage, and the slab's size wasn't varied for this case."], "doubts": ["Some of these results are doubtful; see the notes after them."], "reacting_bonds": {"mechanism_searched": "The molecule's Br is drawn towards Sr, but may end elsewhere. Its H is drawn towards O, but may end elsewhere.", "site_and_mechanism": "over two bonded atoms", "bonds_to_break": ["Br121–H122"], "pairs_that_the_search_drew_together": ["Sr97–Br121", "O95–H122"]}, "outcome": "No barrier was found along this path. DFT followed it downhill to the reacted state. It starts 0.26 eV below the reactants apart, with the gas's nearest atom 2.7 Å from one of the surface's.", "values": [{"quantity": "barrier from the path's start to its end", "definition": "No saddle was found, in r²SCAN+rVV10. The other methods didn't test that.", "eV": {"r²SCAN+rVV10": 0.0}}, {"quantity": "reaction energy", "definition": "The energy of the path's end less that of the reactants apart. It's negative where the step releases energy. The product is the minimum in which this path ends, and may not be the lowest.", "eV": {"r²SCAN+rVV10": -2.28, "HSE06-D3(BJ)": -2.35, "rev-vdW-DF2": -2.0, "RPBE": -1.58, "ωB97M-V": -2.23}, "agreement": "The slab's 4 methods with dispersion agree on the sign, and span 0.35 eV, or 15% of r²SCAN+rVV10's value. RPBE, without dispersion, has the same sign as r²SCAN+rVV10.", "zero_point_term_to_add_eV": {"r²SCAN+rVV10": 0.15}}, {"quantity": "reaction energy to the lowest product found", "definition": "The energy of the same bond's splitting, to the lowest product of a separate search over sites and conformers, which a learned potential proposed and DFT relaxed. No path to that product was calculated. This case's series take this value. Its route or site: over two bonded atoms. In it O93 is bonded to H122, Ti88, Sr99, Sr104, Sr101 and Sr97; Br121 is bonded to Sr104 and Sr97; H122 is bonded to O93.", "eV": {"r²SCAN+rVV10": -2.34, "HSE06-D3(BJ)": -2.44, "rev-vdW-DF2": -2.05, "RPBE": -1.57, "ωB97M-V": -2.31}, "agreement": "The slab's 4 methods with dispersion agree on the sign, and span 0.39 eV, or 17% of r²SCAN+rVV10's value. RPBE, without dispersion, has the same sign as r²SCAN+rVV10."}], "states": {"about": "All of these are r²SCAN+rVV10's, unless a key names another method. An atom's number is its place in the cell, and a bonded neighbour is any atom within about 1.3 times the sum of the covalent radii, which at a saddle can be a mere contact. Energies count from the surface before the step, with any arriving gas far away. Stiff vibrations are the harmonic ones above 1300 cm⁻¹, of the atoms around the reacting bonds alone. A slab's gap and edges are those of the whole thin slab at its k-points, surface states and underside included, so they aren't the material's own. Those points omit Γ, so they can overstate even the slab's gap, and serve only to compare states. Where a molecule has no bound empty level, its LUMO is a state of its box. The dipole is the whole cell's, and is positive where its positive end is on top.", "in_order": [{"state": "the surface before the step", "is": "a minimum", "stiff_vibrations_per_cm": [2691, 2692, 2704], "bonded_neighbours_Å": {"O95": "Ti85 1.85, Sr102 2.55, Sr97 2.56, Sr104 2.83, Sr100 2.83", "Sr97": "8 O at 2.53 to 2.93"}, "bader_charges_e": {"O95": -1.31, "Sr97": 1.63}, "gap_eV": {"r²SCAN+rVV10": 2.67, "HSE06-D3(BJ)": 3.81}, "band_edges_from_the_vacuum_eV": {"r²SCAN+rVV10": {"highest_filled": -4.85, "lowest_empty": -2.18}, "HSE06-D3(BJ)": {"highest_filled": -5.55, "lowest_empty": -1.74}}, "dipole_e_Å": 0.0}, {"state": "the arriving gas", "is": "a molecule of HBr", "lengths_Å": {"Br121–H122": 1.42}, "stiff_vibrations_per_cm": [2637], "bonded_neighbours_Å": {"Br121": "H122 1.42", "H122": "Br121 1.42"}, "bader_charges_e": {"Br121": -0.13, "H122": 0.13}, "homo_lumo_gap_eV": {"r²SCAN+rVV10": 6.8, "HSE06-D3(BJ)": 7.31}}, {"state": "the path's start", "is": "no minimum, but the point from which DFT's free relaxation began, as the potential's search placed it", "energy_eV": -0.26, "lengths_Å": {"Br121–H122": 1.43, "Sr97–Br121": 4.59, "O95–H122": 3.5}}, {"state": "the path's end", "is": "a minimum", "energy_eV": -2.28, "lengths_Å": {"Br121–H122": 3.07, "Sr97–Br121": 3.23, "O95–H122": 0.99}, "stiff_vibrations_per_cm": [2443, 2454, 3077, 3219], "bonded_neighbours_Å": {"O95": "H122 0.99, Ti85 2.05, Sr97 2.56, Sr102 2.57, Sr104 2.93, Sr100 2.95", "Sr97": "9 O at 2.56 to 3.10, Br121 3.23", "Br121": "Sr102 3.22, Sr97 3.23", "H122": "O95 0.99"}, "bader_charges_e": {"O95": -1.38, "Sr97": 1.65, "Br121": -0.84, "H122": 0.61, "sum over the atoms from the gas": -0.23}, "gap_eV": {"r²SCAN+rVV10": 2.41, "HSE06-D3(BJ)": 3.31}, "dipole_e_Å": -0.91, "other_bonds_since_the_reactants": "Sr102–Br121 formed"}]}, "structures": {"about": "Positions in Å of the reacting groups and the atoms that hold them, with the vacuum along +z. The minima and saddles are r²SCAN+rVV10's. The slab is periodic in its plane, so two bonded atoms may be printed a cell apart.", "the path's start": "Ti85 10.98 0.02 14.44; O95 10.84 0.16 16.28; Sr97 8.29 -0.09 16.32; Sr100 13.65 0.05 16.31; Sr102 11.09 2.71 16.31; Sr104 10.95 -2.65 16.30; Br121 9.88 0.38 20.59; H122 10.82 -0.28 19.76", "the path's end": "Ti85 10.99 0.02 14.31; O95 10.84 0.16 16.35; Sr97 8.29 -0.07 16.54; Sr100 13.78 0.07 16.21; Sr102 11.06 2.71 16.53; Sr104 10.94 -2.77 16.22; Br121 9.66 1.36 19.09; H122 11.30 -0.29 17.09"}, "notes_on_the_results": {"doubts": ["This slab is the plain cut of the crystal's low-temperature form, and leaves out any reconstruction of the real face. Its octahedra have turned to tilt mainly about an axis in the plane, unlike the bare slab's. Its indices are the cubic cell's."]}, "run_times": ["search for the step's paths with the learned potential PET-MAD and D3(BJ) (122 atoms): 578 s on 16 vCPUs (Intel Xeon).", "starts for a second search with the learned potential PET-MAD and D3(BJ) (122 atoms): 240 s on 8 vCPUs (AMD EPYC).", "searches for saddles and their ends with a learned potential, and not DFT (122 atoms): 10 s on one shared H100.", "r²SCAN+rVV10 relaxation, with the learned potential PET-MAD choosing the steps, 4 runs (120 to 122 atoms): 98 to 402 s each on 16 vCPUs (Intel Xeon).", "r²SCAN+rVV10 single point, with a search for lower electronic states, 6 runs (120 to 122 atoms): 226 to 525 s each on 16 vCPUs (AMD EPYC, Intel Xeon).", "r²SCAN+rVV10 relaxation of a molecule in the DFT code, with the learned potential PET-MAD choosing the steps (2 atoms): 13 s on 8 vCPUs (AMD EPYC).", "r²SCAN+rVV10 single point of a molecule in the DFT code, with a search for lower electronic states (2 atoms): 16 s on 8 vCPUs (AMD EPYC).", "r²SCAN+rVV10 search for saddles and their ends in the DFT code, with the learned potential PET-MAD choosing the steps (122 atoms): 534 s on 16 vCPUs (Intel Xeon 6975P-C).", "search for the lowest product with the learned potential PET-MAD and D3(BJ) (122 atoms): 370 s on 16 vCPUs (Intel Xeon).", "rev-vdW-DF2 single point, with a search for lower electronic states, 3 runs (120 to 122 atoms): 197 to 405 s each on 16 vCPUs (Intel Xeon).", "RPBE single point, with a search for lower electronic states, 3 runs (120 to 122 atoms): 260 to 348 s each on 16 vCPUs (Intel Xeon).", "HSE06-D3(BJ) single point, with a search for lower electronic states, 3 runs (120 to 122 atoms): 1,201 to 4,086 s each on 16 vCPUs (AMD EPYC, Intel Xeon).", "a run of the DFT code that needed more memory, 3 runs (120 to 122 atoms): 1,133 to 2,756 s each on 16 vCPUs (AMD EPYC, Intel Xeon).", "ωB97M-V single point, with a search for lower electronic states, 2 runs (122 atoms): 82 to 84 s each on one H100.", "rev-vdW-DF2 single point of a molecule in the DFT code, with a search for lower electronic states (2 atoms): 11 s on 8 vCPUs (AMD EPYC).", "RPBE single point of a molecule in the DFT code, with a search for lower electronic states (2 atoms): 6 s on 8 vCPUs (AMD EPYC).", "HSE06-D3(BJ) single point of a molecule in the DFT code, with a search for lower electronic states (2 atoms): 13 s on 8 vCPUs (AMD EPYC).", "ωB97M-V single point of a molecule in the DFT code, with a search for lower electronic states (2 atoms): 33 s on 8 vCPUs (AMD EPYC).", "ωB97M-V single point, with a search for lower electronic states (120 atoms): 3,235 s on 32 vCPUs (AMD EPYC).", "r²SCAN+rVV10 force constants by finite differences in the DFT code, 2 runs (120 to 122 atoms): 1,701 to 2,707 s each on 16 vCPUs (Intel Xeon).", "r²SCAN+rVV10 force constants by finite differences in the DFT code (2 atoms): 20 s on 8 vCPUs (AMD EPYC)."]}